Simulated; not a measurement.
{"formula": "GaSe", "space_group": "C2/m", "property": "dielectric response", "method": {"name": "r²SCAN perturbation theory for the field, and r²SCAN+rVV10 finite displacements for the vibrations, at 0 K", "program": "dft", "known_error": "In our tests against measurements, in r²SCAN, electronic permittivities of main-group and closed-shell compounds were typically 4% too high (65 crystals), and static ones under 20 were 4% off (85, mostly measured at room temperature)."}, "notes": ["The indices and the reflectance, at normal incidence, hold well below the gap and above the vibrations, and the polarisability is by Clausius and Mossotti's relation. A single permittivity is a mean over directions, and the single index and the reflectance follow from the mean electronic permittivity. The principal indices are listed lowest first, and the birefringence is their spread.", "Tensors have x along a and y in the plane of a and b, and a Born tensor is that of the atom at its site's listed position, with a row for each direction of the field. An element's sites are numbered in the structure's order.", "The listed frequencies are harmonic, at Γ and transverse, with each degenerate set given once. Stability away from Γ wasn't calculated.", "The remaining notes are on the crystal's structure and ground state.", "The gap in r²SCAN+rVV10 is typically 20 to 30% too narrow, by our tests."], "values": {"static_permittivity": 9.41, "electronic_permittivity": 6.93, "ionic_permittivity": 2.49, "refractive_index": 2.63, "principal_refractive_indices": [2.406, 2.725, 2.75], "birefringence": 0.344, "reflectance_below_the_gap": 0.202, "electronic_polarisability_Å3_per_formula_unit": 7.82, "static_permittivity_tensor": [[7.48, 0, 2.15], [0, 10.8, 0], [2.15, 0, 9.92]], "electronic_permittivity_tensor": [[6.3, 0, 0.8], [0, 7.43, 0], [0.8, 0, 7.05]], "born_charges_e": [{"site": "Ga1", "mean": 1.84, "tensor": [[1.33, 0, 0.45], [0, 2.24, 0], [0.46, 0, 1.95]]}, {"site": "Ga2", "mean": 1.81, "tensor": [[1.29, 0, 0.62], [0, 2.39, 0], [0.72, 0, 1.75]]}, {"site": "Ga3", "mean": 1.79, "tensor": [[1.05, 0, 0.6], [0, 2.29, 0], [0.41, 0, 2.04]]}, {"site": "Se1", "mean": -1.82, "tensor": [[-1.07, 0, -0.67], [0, -2.34, 0], [-0.21, 0, -2.05]]}, {"site": "Se2", "mean": -1.74, "tensor": [[-1.12, 0, -0.37], [0, -2.35, 0], [-0.33, 0, -1.74]]}, {"site": "Se3", "mean": -1.89, "tensor": [[-1.48, 0, -0.62], [0, -2.24, 0], [-1.05, 0, -1.95]]}], "infrared_active_frequencies_cm-1": [55, 67, 90, 117, 120, 151, 179, 195, 197, 201, 206, 233, 241, 258, 294], "permittivity_that_each_adds": [0.01, 0.0, 0.0, 0.08, 0.03, 0.12, 0.45, 0.18, 0.09, 0.16, 0.88, 0.35, 0.09, 0.03, 0.01], "other_optical_frequencies_cm-1": [52, 57, 68, 71, 85, 89, 98, 149, 157, 190, 193, 201, 204, 207, 248, 256, 289, 313], "highest_polar_longitudinal_frequency_cm-1": 295}, "measured": ["Measured on GaSe (phase not stated): electronic permittivity 7.443 (high frequency).", "Measured on GaSe (phase not stated): electronic permittivity 6.55.", "Measured on GaSe (ε, P-6m2): highest zone-centre phonon 308 cm⁻¹ (298 K, A1' mode, Raman).", "Measured on GaSe (hexagonal layered, epsilon or beta polytype, P-6m2): highest zone-centre phonon 308.5 cm⁻¹ (single crystal, Raman scattering).", "Measured on GaSe (phase not stated): refractive index 2.94 (at 589 nm).", "Measured on GaSe (phase not stated): refractive index 2.6 (mid-infrared).", "Measured on GaSe (hexagonal, P-6m2): size of the birefringence 0.34 (approximate).", "Measured on GaSe (phase not stated): size of the birefringence 0.373 (single crystal, negative (ne < no)).", "Measured on GaSe (phase not stated): static permittivity 10.6 (in the basal plane)."], "structure": {"cell": {"a": 16.601, "b": 3.757, "c": 9.818, "beta": 104.74}, "sites": [["Ga", "4i", 0.0665, 0, 0.0876], ["Ga", "4i", 0.2539, 0, 0.699], ["Ga", "4i", 0.3623, 0, 0.5754], ["Se", "4i", 0.0441, 0, 0.3296], ["Se", "4i", 0.3438, 0, 0.3202], ["Se", "4i", 0.3423, 0, 0.9418]], "relaxed_in": "r²SCAN+rVV10", "starting_structure": "a calculated one from the Alexandria database"}, "ground_state": {"method": "r²SCAN+rVV10", "program": "dft", "energy_above_hull_meV_per_atom": 17, "magnetic_order": "none"}, "notes_on_the_results": {"notes": ["Light that passes straight through the layers has indices of 2.725 and 2.750, which differ by 0.025.", "For a field straight across the layers the static permittivity is 6.23. Of the 2.49 that the ions add to the mean permittivity, 0.88 comes from the vibration at 206 cm⁻¹ (kinetic energy 52% Ga and 48% Se), 0.45 from that at 179 cm⁻¹ (72% Se and 28% Ga) and 0.35 from that at 233 cm⁻¹ (60% Ga and 40% Se). The lowest vibration that adds 0.1 or more is at 151 cm⁻¹ (84% Se and 16% Ga), and adds 0.12. The polar vibrations' mean frequency, weighted by what each adds and taken over inverse squares, is 197 cm⁻¹. That leaves out those under 120 cm⁻¹, which together add only 0.09.", "The lowest optical vibration's kinetic energy is 53% Se and 47% Ga, and the highest one's 85% Ga and 15% Se.", "The structure's symmetry forbids piezoelectricity.", "The remaining notes are on the crystal's structure and ground state.", "The crystal lies 17 meV per atom above another structure of this formula, a measured one (COD 2105478) in space group P-6m2."]}, "run_times": {"this_property": ["r²SCAN+rVV10 finite-difference Γ-point phonons with their ground state (12 atoms, 60 k-points): 2.8 min on 16 vCPUs (Intel Xeon).", "r²SCAN DFPT permittivity and Born charges with their ground state (12 atoms, 60 k-points, further k-points of its own for the field's response): 51 s on 16 vCPUs (AMD EPYC).", "Together these used 59 vCPU-minutes."]}}